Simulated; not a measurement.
{"formula": "V11Ge8", "space_group": "Pnma", "property": "a calculation that gave no result", "of": {"calculation": "relaxation and ground state"}, "method": {"name": "r²SCAN", "program": "dft"}, "structure": {"cell": {"a": 13.368, "b": 4.993, "c": 16.118}, "sites": [["V", "4c", 0.0391, 0.25, 0.0927], ["V", "4c", 0.1295, 0.25, 0.5419], ["V", "4c", 0.1949, 0.25, 0.2483], ["V", "4c", 0.2487, 0.25, 0.97], ["V", "4c", 0.3629, 0.25, 0.1584], ["V", "4c", 0.3818, 0.25, 0.4909], ["V", "4c", 0.4351, 0.25, 0.6911], ["V", "8d", 0.0592, 0.0009, 0.3778], ["V", "8d", 0.1366, 0.5086, 0.8254], ["Ge", "4c", 0.0083, 0.25, 0.2439], ["Ge", "4c", 0.0511, 0.25, 0.9388], ["Ge", "4c", 0.0867, 0.25, 0.6962], ["Ge", "4c", 0.2245, 0.25, 0.406], ["Ge", "4c", 0.2966, 0.25, 0.8025], ["Ge", "4c", 0.4434, 0.25, 0.0161], ["Ge", "8d", 0.2117, 0.5042, 0.1105]], "relaxed_in": null, "starting_structure": "a calculated one from the Materials Project"}, "notes_on_the_results": {"notes": ["It was stopped before it finished."]}, "run_times": {"relaxation_and_ground_state": ["The learned potential PET-OMat, first guess at the structure, which DFT may not use (76 atoms): 10 s on 4 vCPUs (Intel Xeon).", "r²SCAN single point, 18 runs (76 atoms, spin-polarised): from 5.9 min to 97 min (both of those: 40 k-points, light settings) on 16 vCPUs, summing to 14 h.", "r²SCAN single point, 6 runs (76 atoms, 40 k-points, spin-polarised, light settings): 37 to 98 min each on 32 vCPUs, summing to 5.4 h.", "r²SCAN single point, 6 runs (76 atoms, 40 k-points, spin-polarised, light settings): 4.2 to 12 min each on one H100 GPU, summing to 49 min.", "r²SCAN relaxation (76 atoms, 40 k-points, spin-polarised, 6 steps): 7.8 min on 16 vCPUs (AMD EPYC).", "r²SCAN single point, with its SCF unconverged, 36 runs (76 atoms, 40 k-points, spin-polarised, light settings): 32 min to 2.1 h each on 16 vCPUs, summing to 49 h.", "r²SCAN single point, with its SCF unconverged, 2 runs (152 atoms, 20 k-points, spin-polarised, light settings): 39 to 75 min each on 32 vCPUs (AMD EPYC).", "r²SCAN single point, 4 runs (76 atoms): from 67 s (40 k-points, light settings) to 5.7 min (80 k-points, spin-polarised) on 16 vCPUs (AMD EPYC), summing to 11 min.", "r²SCAN single point, out of memory, 8 runs (spin-polarised, light settings): from 3 s to 4 s (both of those: 76 atoms, 40 k-points) on 32 vCPUs, summing to 31 s.", "Together these used 1244 vCPU-hours and 49 min of an H100."]}}